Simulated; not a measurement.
{"formula": "Tl2Ni(H2P2O7)2·2H2O", "space_group": "P-1", "property": "infrared spectrum", "method": {"name": "r²SCAN+U+rVV10 (U = 2.4 eV on Ni), from the harmonic vibrations at Γ and the Born charges, with those charges from Berry phases, and with the electronic permittivity in HSE06", "program": "dft", "known_error": "In our tests of r²SCAN on 200 measured infrared and Raman lines of 41 crystals, half of the frequencies were within 1.6% and nine in ten within 7%, soft ones worst, but no intensity was compared with a measurement; none of those tests was on a magnet."}, "notes": ["In our tests HSE06's electronic permittivity was 5% below the measured one in MnO, and 7 to 25% below PBEsol+U's in four oxides.", "By symmetry, the optical modes are 45Ag, seen in Raman spectra alone; and 45Au, seen in infrared spectra alone.", "Only a few kinds of bond are examined in naming a mode's motion, so it may also stretch others.", "The lines are at their harmonic, transverse frequencies. Stability away from Γ wasn't calculated. Intensities are areas, averaged over directions and for a mole of the formula as it's written. A relative one has the largest as 100, and is null where symmetry forbids the line. Only the main shares of the kinetic energy are given.", "The values leave out spin–orbit coupling.", "The remaining notes are on the crystal's structure and ground state.", "In our tests on oxides of divalent Mn or Ni, the gap in r²SCAN with a U was mostly too narrow, by up to 1.8 eV.", "With spin–orbit coupling a gap in r²SCAN+U+rVV10 is usually too narrow, so it needn't be nearer the real one than the gap without.", "r²SCAN+U+rVV10 can choose the wrong magnetic order, or give one to a crystal that really has none."], "caution": "Some of these results are doubtful; see the notes after them.", "structure": {"cell": {"a": 6.87, "b": 7.221, "c": 7.588, "alpha": 80.85, "beta": 70.3, "gamma": 85.49}, "sites": [["Tl", "2i", 0.4102, 0.7844, 0.1981], ["Ni", "1a", 0, 0, 0], ["H", "2i", 0.1117, 0.3312, 0.803], ["H", "2i", 0.1097, 0.1931, 0.6603], ["H", "2i", 0.2406, 0.4681, 0.0513], ["H", "2i", 0.4118, 0.2279, 0.4342], ["P", "2i", 0.1488, 0.2286, 0.2713], ["P", "2i", 0.2689, 0.7027, 0.7372], ["O", "2i", 0.0406, 0.2244, 0.7886], ["O", "2i", 0.0946, 0.7324, 0.6346], ["O", "2i", 0.1842, 0.1104, 0.1162], ["O", "2i", 0.2368, 0.51, 0.8527], ["O", "2i", 0.2238, 0.1455, 0.432], ["O", "2i", 0.2496, 0.4238, 0.184], ["O", "2i", 0.2627, 0.8629, 0.8436], ["O", "2i", 0.4651, 0.7058, 0.558]], "relaxed_in": "r²SCAN+U+rVV10 (U = 2.4 eV on Ni)", "starting_structure": "a calculated one from the Materials Project"}, "values": {"infrared_active_lines": 45, "strongest_line_cm-1": 2561, "its_intensity_km_per_mol": 8133, "total_intensity_km_per_mol": 37989, "highest_polar_longitudinal_frequency_cm-1": 3433, "lines": [{"frequency_cm-1": 32, "symmetry": "Ag", "relative_intensity": null, "raman_active": true, "kinetic_energy": "Tl 97%"}, {"frequency_cm-1": 40, "symmetry": "Ag", "relative_intensity": null, "raman_active": true, "kinetic_energy": "Tl 95%"}, {"frequency_cm-1": 43, "symmetry": "Au", "relative_intensity": 0, "raman_active": false, "kinetic_energy": "Tl 50%, O 31%"}, {"frequency_cm-1": 49, "symmetry": "Ag", "relative_intensity": null, "raman_active": true, "kinetic_energy": "Tl 97%"}, {"frequency_cm-1": 52, "symmetry": "Au", "relative_intensity": 0, "raman_active": false, "kinetic_energy": "Tl 43%, O 35%"}, {"frequency_cm-1": 61, "symmetry": "Au", "relative_intensity": 0, "raman_active": false, "kinetic_energy": "Tl 47%, O 35%"}, {"frequency_cm-1": 63, "symmetry": "Ag", "relative_intensity": null, "raman_active": true, "kinetic_energy": "O 67%, P 29%", "motion": "shifts H₂P₂O₇ groups"}, {"frequency_cm-1": 75, "symmetry": "Au", "relative_intensity": 0, "raman_active": false, "kinetic_energy": "O 69%"}, {"frequency_cm-1": 87, "symmetry": "Ag", "relative_intensity": null, "raman_active": true, "kinetic_energy": "O 77%, P 18%"}, {"frequency_cm-1": 92, "symmetry": "Au", "relative_intensity": 0, "raman_active": false, "kinetic_energy": "O 91%", "motion": "bends H₂P₂O₇ groups"}, {"frequency_cm-1": 100, "symmetry": "Ag", "relative_intensity": null, "raman_active": true, "kinetic_energy": "O 89%", "motion": "bends H₂P₂O₇ groups"}, {"frequency_cm-1": 122, "symmetry": "Ag", "relative_intensity": null, "raman_active": true, "kinetic_energy": "O 74%, P 24%"}, {"frequency_cm-1": 126, "symmetry": "Ag", "relative_intensity": null, "raman_active": true, "kinetic_energy": "O 70%, P 27%"}, {"frequency_cm-1": 143, "symmetry": "Au", "relative_intensity": 0, "raman_active": false, "kinetic_energy": "O 58%, Ni 25%, P 16%", "motion": "turns H₂P₂O₇ groups"}, {"frequency_cm-1": 146, "symmetry": "Ag", "relative_intensity": null, "raman_active": true, "kinetic_energy": "O 85%", "motion": "bends H₂P₂O₇ groups"}, {"frequency_cm-1": 155, "symmetry": "Au", "relative_intensity": 0, "raman_active": false, "kinetic_energy": "O 73%, P 17%"}, {"frequency_cm-1": 173, "symmetry": "Ag", "relative_intensity": null, "raman_active": true, "kinetic_energy": "O 83%"}, {"frequency_cm-1": 178, "symmetry": "Au", "relative_intensity": 0, "raman_active": false, "kinetic_energy": "O 74%, Ni 16%"}, {"frequency_cm-1": 181, "symmetry": "Au", "relative_intensity": 1, "raman_active": false, "kinetic_energy": "O 51%, Ni 39%"}, {"frequency_cm-1": 188, "symmetry": "Ag", "relative_intensity": null, "raman_active": true, "kinetic_energy": "O 86%"}, {"frequency_cm-1": 211, "symmetry": "Ag", "relative_intensity": null, "raman_active": true, "kinetic_energy": "O 82%, P 16%", "motion": "turns H₂P₂O₇ groups"}, {"frequency_cm-1": 213, "symmetry": "Au", "relative_intensity": 0, "raman_active": false, "kinetic_energy": "O 76%, Ni 16%"}, {"frequency_cm-1": 224, "symmetry": "Au", "relative_intensity": 2, "raman_active": false, "kinetic_energy": "O 90%", "motion": "bends H₂P₂O₇ groups"}, {"frequency_cm-1": 243, "symmetry": "Au", "relative_intensity": 0, "raman_active": false, "kinetic_energy": "O 58%, Ni 30%"}, {"frequency_cm-1": 246, "symmetry": "Ag", "relative_intensity": null, "raman_active": true, "kinetic_energy": "O 85%", "motion": "bends H₂P₂O₇ groups"}, {"frequency_cm-1": 262, "symmetry": "Au", "relative_intensity": 1, "raman_active": false, "kinetic_energy": "Ni 47%, O 44%"}, {"frequency_cm-1": 263, "symmetry": "Ag", "relative_intensity": null, "raman_active": true, "kinetic_energy": "O 87%", "motion": "shifts H₂O groups"}, {"frequency_cm-1": 282, "symmetry": "Au", "relative_intensity": 1, "raman_active": false, "kinetic_energy": "O 80%"}, {"frequency_cm-1": 301, "symmetry": "Ag", "relative_intensity": null, "raman_active": true, "kinetic_energy": "O 96%", "motion": "bends H₂P₂O₇ groups"}, {"frequency_cm-1": 319, "symmetry": "Au", "relative_intensity": 1, "raman_active": false, "kinetic_energy": "O 75%", "motion": "bends H₂P₂O₇ groups"}, {"frequency_cm-1": 320, "symmetry": "Ag", "relative_intensity": null, "raman_active": true, "kinetic_energy": "O 95%", "motion": "bends H₂P₂O₇ groups"}, {"frequency_cm-1": 340, "symmetry": "Au", "relative_intensity": 3, "raman_active": false, "kinetic_energy": "O 81%", "motion": "bends H₂P₂O₇ groups"}, {"frequency_cm-1": 365, "symmetry": "Ag", "relative_intensity": null, "raman_active": true, "kinetic_energy": "O 90%"}, {"frequency_cm-1": 376, "symmetry": "Au", "relative_intensity": 4, "raman_active": false, "kinetic_energy": "O 85%", "motion": "bends H₂P₂O₇ groups"}, {"frequency_cm-1": 385, "symmetry": "Ag", "relative_intensity": null, "raman_active": true, "kinetic_energy": "O 83%", "motion": "bends H₂P₂O₇ groups"}, {"frequency_cm-1": 396, "symmetry": "Au", "relative_intensity": 0, "raman_active": false, "kinetic_energy": "O 81%", "motion": "stretches Ni–O"}, {"frequency_cm-1": 409, "symmetry": "Ag", "relative_intensity": null, "raman_active": true, "kinetic_energy": "O 88%", "motion": "bends H₂P₂O₇ groups"}, {"frequency_cm-1": 416, "symmetry": "Au", "relative_intensity": 1, "raman_active": false, "kinetic_energy": "O 78%", "motion": "stretches Ni–O"}, {"frequency_cm-1": 449, "symmetry": "Ag", "relative_intensity": null, "raman_active": true, "kinetic_energy": "O 69%, P 27%", "motion": "bends H₂P₂O₇ groups"}, {"frequency_cm-1": 457, "symmetry": "Au", "relative_intensity": 0, "raman_active": false, "kinetic_energy": "O 80%", "motion": "bends H₂P₂O₇ groups"}, {"frequency_cm-1": 469, "symmetry": "Ag", "relative_intensity": null, "raman_active": true, "kinetic_energy": "O 86%", "motion": "bends H₂P₂O₇ groups"}, {"frequency_cm-1": 470, "symmetry": "Au", "relative_intensity": 11, "raman_active": false, "kinetic_energy": "O 71%, P 25%", "motion": "bends H₂P₂O₇ groups"}, {"frequency_cm-1": 506, "symmetry": "Au", "relative_intensity": 4, "raman_active": false, "kinetic_energy": "O 71%, P 26%", "motion": "bends H₂P₂O₇ groups"}, {"frequency_cm-1": 510, "symmetry": "Ag", "relative_intensity": null, "raman_active": true, "kinetic_energy": "O 76%, P 21%", "motion": "bends H₂P₂O₇ groups"}, {"frequency_cm-1": 523, "symmetry": "Au", "relative_intensity": 6, "raman_active": false, "kinetic_energy": "O 76%, P 22%", "motion": "bends H₂P₂O₇ groups"}, {"frequency_cm-1": 535, "symmetry": "Ag", "relative_intensity": null, "raman_active": true, "kinetic_energy": "O 70%, P 26%", "motion": "bends H₂P₂O₇ groups"}, {"frequency_cm-1": 544, "symmetry": "Ag", "relative_intensity": null, "raman_active": true, "kinetic_energy": "O 75%, P 22%", "motion": "bends H₂P₂O₇ groups"}, {"frequency_cm-1": 562, "symmetry": "Au", "relative_intensity": 3, "raman_active": false, "kinetic_energy": "O 71%, P 24%", "motion": "bends H₂P₂O₇ groups"}, {"frequency_cm-1": 578, "symmetry": "Ag", "relative_intensity": null, "raman_active": true, "kinetic_energy": "O 76%, P 22%", "motion": "bends H₂P₂O₇ groups"}, {"frequency_cm-1": 579, "symmetry": "Au", "relative_intensity": 1, "raman_active": false, "kinetic_energy": "O 77%, P 20%", "motion": "bends H₂P₂O₇ groups"}, {"frequency_cm-1": 664, "symmetry": "Au", "relative_intensity": 4, "raman_active": false, "kinetic_energy": "H 91%", "motion": "turns H₂O groups"}, {"frequency_cm-1": 666, "symmetry": "Ag", "relative_intensity": null, "raman_active": true, "kinetic_energy": "H 91%", "motion": "turns H₂O groups"}, {"frequency_cm-1": 724, "symmetry": "Ag", "relative_intensity": null, "raman_active": true, "kinetic_energy": "O 44%, P 35%, H 20%", "motion": "stretches P–O"}, {"frequency_cm-1": 729, "symmetry": "Au", "relative_intensity": 3, "raman_active": false, "kinetic_energy": "O 50%, P 40%", "motion": "stretches P–O"}, {"frequency_cm-1": 778, "symmetry": "Au", "relative_intensity": 7, "raman_active": false, "kinetic_energy": "H 88%", "motion": "turns H₂O groups"}, {"frequency_cm-1": 788, "symmetry": "Ag", "relative_intensity": null, "raman_active": true, "kinetic_energy": "H 75%, O 18%", "motion": "turns H₂O groups"}, {"frequency_cm-1": 847, "symmetry": "Ag", "relative_intensity": null, "raman_active": true, "kinetic_energy": "H 95%", "motion": "turns H₂O groups"}, {"frequency_cm-1": 858, "symmetry": "Au", "relative_intensity": 0, "raman_active": false, "kinetic_energy": "H 90%", "motion": "turns H₂O groups"}, {"frequency_cm-1": 900, "symmetry": "Ag", "relative_intensity": null, "raman_active": true, "kinetic_energy": "O 75%, P 21%", "motion": "stretches P–O antisymmetrically"}, {"frequency_cm-1": 912, "symmetry": "Au", "relative_intensity": 11, "raman_active": false, "kinetic_energy": "H 78%, O 19%", "motion": "bends H₂P₂O₇ groups"}, {"frequency_cm-1": 918, "symmetry": "Au", "relative_intensity": 21, "raman_active": false, "kinetic_energy": "O 57%, H 22%, P 20%", "motion": "stretches P–O antisymmetrically"}, {"frequency_cm-1": 932, "symmetry": "Ag", "relative_intensity": null, "raman_active": true, "kinetic_energy": "H 85%", "motion": "bends H₂P₂O₇ groups"}, {"frequency_cm-1": 940, "symmetry": "Au", "relative_intensity": 5, "raman_active": false, "kinetic_energy": "H 71%, O 24%", "motion": "bends H₂P₂O₇ groups"}, {"frequency_cm-1": 957, "symmetry": "Ag", "relative_intensity": null, "raman_active": true, "kinetic_energy": "O 66%, H 26%", "motion": "stretches P–O"}, {"frequency_cm-1": 961, "symmetry": "Ag", "relative_intensity": null, "raman_active": true, "kinetic_energy": "H 69%, O 26%", "motion": "bends H₂P₂O₇ groups"}, {"frequency_cm-1": 964, "symmetry": "Au", "relative_intensity": 11, "raman_active": false, "kinetic_energy": "O 64%, H 22%", "motion": "stretches P–O"}, {"frequency_cm-1": 984, "symmetry": "Au", "relative_intensity": 5, "raman_active": false, "kinetic_energy": "O 76%, P 21%", "motion": "stretches P–O"}, {"frequency_cm-1": 992, "symmetry": "Ag", "relative_intensity": null, "raman_active": true, "kinetic_energy": "O 65%, P 28%", "motion": "stretches P–O"}, {"frequency_cm-1": 1061, "symmetry": "Ag", "relative_intensity": null, "raman_active": true, "kinetic_energy": "O 67%, P 30%", "motion": "stretches P–O"}, {"frequency_cm-1": 1073, "symmetry": "Au", "relative_intensity": 26, "raman_active": false, "kinetic_energy": "O 64%, P 33%", "motion": "stretches P–O"}, {"frequency_cm-1": 1089, "symmetry": "Au", "relative_intensity": 7, "raman_active": false, "kinetic_energy": "O 67%, P 31%", "motion": "stretches P–O symmetrically"}, {"frequency_cm-1": 1099, "symmetry": "Ag", "relative_intensity": null, "raman_active": true, "kinetic_energy": "O 62%, P 35%", "motion": "stretches P–O"}, {"frequency_cm-1": 1153, "symmetry": "Au", "relative_intensity": 19, "raman_active": false, "kinetic_energy": "O 56%, P 42%", "motion": "stretches P–O antisymmetrically"}, {"frequency_cm-1": 1161, "symmetry": "Ag", "relative_intensity": null, "raman_active": true, "kinetic_energy": "O 55%, P 42%", "motion": "stretches P–O antisymmetrically"}, {"frequency_cm-1": 1172, "symmetry": "Au", "relative_intensity": 24, "raman_active": false, "kinetic_energy": "O 55%, P 43%", "motion": "stretches P–O antisymmetrically"}, {"frequency_cm-1": 1191, "symmetry": "Ag", "relative_intensity": null, "raman_active": true, "kinetic_energy": "O 55%, P 42%", "motion": "stretches P–O antisymmetrically"}, {"frequency_cm-1": 1294, "symmetry": "Ag", "relative_intensity": null, "raman_active": true, "kinetic_energy": "H 93%", "motion": "bends H₂P₂O₇ groups"}, {"frequency_cm-1": 1299, "symmetry": "Au", "relative_intensity": 5, "raman_active": false, "kinetic_energy": "H 93%", "motion": "bends H₂P₂O₇ groups"}, {"frequency_cm-1": 1352, "symmetry": "Au", "relative_intensity": 8, "raman_active": false, "kinetic_energy": "H 91%", "motion": "bends H₂P₂O₇ groups"}, {"frequency_cm-1": 1354, "symmetry": "Ag", "relative_intensity": null, "raman_active": true, "kinetic_energy": "H 92%", "motion": "bends H₂P₂O₇ groups"}, {"frequency_cm-1": 1656, "symmetry": "Au", "relative_intensity": 2, "raman_active": false, "kinetic_energy": "H 94%", "motion": "bends H₂O groups"}, {"frequency_cm-1": 1659, "symmetry": "Ag", "relative_intensity": null, "raman_active": true, "kinetic_energy": "H 94%", "motion": "bends H₂O groups"}, {"frequency_cm-1": 2522, "symmetry": "Ag", "relative_intensity": null, "raman_active": true, "kinetic_energy": "H 92%", "motion": "stretches O–H"}, {"frequency_cm-1": 2561, "symmetry": "Au", "relative_intensity": 100, "raman_active": false, "kinetic_energy": "H 92%", "motion": "stretches O–H"}, {"frequency_cm-1": 2591, "symmetry": "Au", "relative_intensity": 85, "raman_active": false, "kinetic_energy": "H 92%", "motion": "stretches O–H"}, {"frequency_cm-1": 2601, "symmetry": "Ag", "relative_intensity": null, "raman_active": true, "kinetic_energy": "H 92%", "motion": "stretches O–H"}, {"frequency_cm-1": 3365, "symmetry": "Au", "relative_intensity": 27, "raman_active": false, "kinetic_energy": "H 96%", "motion": "stretches O–H symmetrically"}, {"frequency_cm-1": 3367, "symmetry": "Ag", "relative_intensity": null, "raman_active": true, "kinetic_energy": "H 96%", "motion": "stretches O–H symmetrically"}, {"frequency_cm-1": 3396, "symmetry": "Ag", "relative_intensity": null, "raman_active": true, "kinetic_energy": "H 92%", "motion": "stretches O–H antisymmetrically"}, {"frequency_cm-1": 3397, "symmetry": "Au", "relative_intensity": 53, "raman_active": false, "kinetic_energy": "H 92%", "motion": "stretches O–H antisymmetrically"}]}, "ground_state": {"method": "r²SCAN+U+rVV10", "program": "dft", "energy_above_hull_meV_per_atom": 0, "magnetic_order": "ferromagnetic", "kind_of_order_is_decided_in_this_method": false}, "notes_on_the_results": {"notes": ["The second strongest line, at 2591 cm⁻¹, is 85% as strong as the strongest, so a small error could make them change places.", "The Born charges, as means over directions and each element's atoms, are 1.76 for Tl, 2.08 for Ni, 0.77 for H, 3.53 for P and −1.62 for O. A line's dipole needn't follow from the mean Born charges, since their principal values run from 0.26 to 2.16 for H and from −3.15 to −0.86 for O.", "A proton lies in a short hydrogen bond, which harmonic vibrations describe poorly.", "The remaining notes are on the crystal's structure and ground state.", "The crystal's strongest bonds, judged by their lengths, formed layers before its relaxation, and now form a three-dimensional network.", "The magnetic order is undecided, since the lowest states are too close to rank with confidence.", "The gap depends on the order: in r²SCAN+U+rVV10 and on the same k-points, another state, with opposed spins and no net moment, has a gap that is 0.06 eV wider."]}, "run_times": {"this_property": ["r²SCAN+U+rVV10 finite-difference Γ-point phonons with their ground state (31 atoms, 36 k-points, spin-polarised): 19 min on 16 vCPUs (AMD EPYC).", "r²SCAN+U+rVV10 single point with Berry-phase polarisation, 94 runs (31 atoms, 48 k-points, spin-polarised): 15 to 36 s each on 16 vCPUs, summing to 40 min.", "HSE06 single point (31 atoms, 8 k-points, spin-polarised): 29 s on 16 vCPUs (AMD EPYC).", "HSE06 DFPT permittivity and Born charges with their ground state (31 atoms, 8 k-points, further k-points of its own for the field's response, spin-polarised): 7.8 min on 16 vCPUs (AMD EPYC).", "Together these used 18 vCPU-hours."]}}